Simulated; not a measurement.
{"formula": "Sc4Ni2PdAu", "space_group": "R-3m", "property": "electric field gradients and quadrupole couplings", "method": {"name": "r²SCAN", "program": "dft", "known_error": "In our tests on 74 crystals, none a known magnet or with a U, 83 quadrupole couplings lay typically 10% from the measured ones, but small ones can be far off, and in four salts with nearly degenerate d orbitals Fe's Mössbauer splittings were mostly 1.6 to 3 times too large."}, "notes": ["Spin–orbit coupling is left out, which can move the gradients at and beside Au. In our tests it moved some heavy elements' by next to nothing, and Bi's in Bi₂Se₃ by over half.", "The gradients are those of the magnetic state, whose order, uneven filling of the orbitals or slight distortion can give a site a gradient or an asymmetry that the structure's symmetry forbids."], "caution": "Some of these results are doubtful; see the notes after them.", "values": {"sites": null}, "structure": {"cell": {"a": 4.6, "c": 22.563}, "sites": [["Sc", "6c", 0, 0, 0.1231], ["Sc", "6c", 0, 0, 0.3734], ["Ni", "6c", 0, 0, 0.252], ["Pd", "3a", 0, 0, 0], ["Au", "3b", 0, 0, 0.5]], "relaxed_in": "r²SCAN", "starting_structure": "a calculated one from the Alexandria database"}, "ground_state": {"method": "r²SCAN", "program": "dft", "energy_above_hull_meV_per_atom": 34, "magnetic_order": "antiferromagnetic", "kind_of_order_is_decided_in_this_method": false}, "notes_on_the_results": {"notes": ["The gradients are for atoms at rest. Vzz is the tensor's principal value of largest size, in 10²¹ V/m², and η its asymmetry. C_Q is the size of eQVzz/h, for ¹⁹⁷Au, which has spin 3/2 and Q = +547 mb (Stone, IAEA, INDC(NDS)-0833, 2021). A site's number counts its element's sites in the structure's order. None is given as a value, since a gradient at Au didn't settle.", "The gradient at Au didn't settle, since its Vzz of about −0.36 changes by 0.10 on a coarser mesh of k-points.", "Vzz at other sites: Sc1 under 0.005 in size, Sc2 +0.08, Ni +0.08, Pd +0.53.", "At another element's site that isn't called unsure, a coarser mesh of k-points may change the gradient by up to a quarter, or by 0.04 × 10²¹ V/m² where it is small.", "The remaining notes are on the crystal's structure and ground state.", "The magnetic order is undecided, since the lowest states are too close to rank with confidence. Only some starts reach its moments, and DFT often gives such a metal moments that the real one lacks, so this one's may not be real."]}, "run_times": {"this_property": ["r²SCAN single point with electric field gradients, 2 runs (8 atoms, spin-polarised, 800 eV cutoff): 2.0 min (1,372 k-points) and 5.5 min (2,916 k-points) on 16 vCPUs (AMD EPYC)."]}}